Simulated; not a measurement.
{"formula": "Zr3NiC", "space_group": "Cmcm", "property": "plasma frequency and Fermi velocity", "method": {"name": "r²SCAN", "program": "The DFT code and BoltzTraP2 26.3.1", "known_error": "In our tests on 28 metals, its plasma frequencies missed the measured ones by 13% in the median and were mostly too high, most of all in the magnets Fe and FeSn, at 1.7 and 2.6 times the measured."}, "notes": ["BoltzTraP2 interpolated the bands from 551 irreducible k-points. The sums over the Fermi surface are at 300 K, without spin–orbit coupling. The plasma frequency is Drude's, unscreened. All electrons are taken to have one mean free path λ, which isn't calculated. Correlations that make electrons heavier are left out."], "values": {"plasma_frequency_eV": 2.78, "rms_fermi_velocity_1e5_m_per_s": 2.91, "resistivity_times_mean_free_path_1e-16_ohm_m2": 19.9, "lowest_plasma_frequency_eV": 2.26, "highest_plasma_frequency_eV": 3.31, "resistivity_times_mean_free_path_along_best_axis_1e-16_ohm_m2": 14.9, "resistivity_times_mean_free_path_along_worst_axis_1e-16_ohm_m2": 28.6}, "structure": {"cell": {"a": 3.326, "b": 11.308, "c": 8.907}, "sites": [["Zr", "4c", 0, 0.0681, 0.25], ["Zr", "8f", 0, 0.3693, 0.0651], ["Ni", "4c", 0, 0.7502, 0.25], ["C", "4a", 0, 0, 0]], "relaxed_in": "r²SCAN", "starting_structure": "a calculated one, made by putting other elements into a structure from the Materials Project or the Crystallography Open Database and relaxing it with the learned potential PET-OMat"}, "ground_state": {"method": "r²SCAN", "program": "dft", "energy_above_hull_meV_per_atom": 24, "magnetic_order": "none"}, "notes_on_the_results": {"notes": ["The plasma frequency is 3.31 eV along a, 2.66 along c and 2.26 along b, with a root mean square of 2.78. On their own k-mesh, these sums have 0.59 states per eV and atom at the Fermi level.", "The resistivity times λ is 14.9 × 10⁻¹⁶ Ω m² along a, 20.6 along c and 28.6 along b, with a harmonic mean of 19.9."]}, "run_times": {"this_property": ["r²SCAN single point with band energies, 5 runs (10 atoms, 288 k-points): from 9 s (bands at 88 k-points) to 17 s (bands at 320 k-points) on 16 vCPUs (AMD EPYC), summing to 68 s.", "BoltzTraP2, band interpolation and Boltzmann transport, 3 runs (10 atoms, 8 bands): from 3 s (88 irreducible k-points) to 4 s (551 irreducible k-points) on 4 vCPUs (AMD EPYC), summing to 10 s.", "Together these used 19 vCPU-minutes."]}}